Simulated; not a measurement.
{"series": "F between two crystals of Si-terminated CoSi2(111)", "what_changes": "its amount", "about": "These values are gathered from the members' own records, and the series may have further members that aren't given here. A pair of members is compared in the methods that have both. The methods disagree on it if two put it in opposite orders, each by more than any stated margin, and it's otherwise too close to tell if one is within that margin. Signs are counted likewise. A percentage is null where the mean size is within the margin. Agreement between methods doesn't show that they're right.", "quantities": [{"quantity": "the specific resistance at 300 K, in fΩ m²", "methods_and_checks": ["Landauer transmission at zero bias between perfect leads, by plane-wave DFT, with every method on one structure. The value is 1/G − (1/G₁ + 1/G₂)/2, where G₁ and G₂ are the ballistic conductances of the two leads alone. A join with foreign atoms is in the lowest form that was found with the conductors' faces free to rearrange, and not as a process would leave it. Leads of one conductor are aligned or twinned, so their clean join has no ordinary grain boundary and little or no resistance, whereas two conductors' has its own. Its values can differ twofold between nearly tied forms, or between repeats. This method missed its lab check. On sharp joins of 27 pairs of elemental metals, the main method differed from the resistances measured in cold, mostly sputtered multilayers by a factor of 1.8 on average, with 16 too high, and several off by over threefold. A magnet counted by a quarter of the sum of its two spins' resistances. Without the 4 pairs that mix most in those samples the mean factor was 1.6. Where two pairs' measurements differ by over 75%, it ordered them rightly 83% of the time. Through a layer of h-BN it was many orders of magnitude under the one measurement, whose transferred sheet may not have been in clean contact. We found no usable measurement for a conducting liner, a residue or a compound's join."], "members": [{"member": "about 3 F atoms per nm²", "note": "It has 3.3 per nm². From the bottom up, the repeat's layers of atoms around the F are 5 Si / 5 Co + 5 Si (over 0.8 Å) / 1 Co / 5 Si / 4 Co + 2 F / 5 Si / 5 Co + 5 Si (over 0.8 Å) / 5 Si, with 1.2, 1.2, 0.7, 0.9, 0.9, 1.9 and 1.2 Å between their mean heights. The plane there that the fewest bonds between the leads' atoms cross has 118% as many as in the lower crystal, counting a bond as fading from 2.37 to 2.65 Å. In r²SCAN, PBEsol and LAK: a crystal's potential in the slab strays from its bulk's by over 0.15 eV somewhere, so the slab may be too short. Other forms, in r²SCAN: 1.46 (0.01 J/m² higher).", "r²SCAN": 1.26, "PBEsol": 1.23, "LAK": 1.3}, {"member": "about 7.5 F atoms per nm²", "note": "It has 8.2 per nm². From the bottom up, the repeat's layers of atoms around the F are 10 Si + 5 Co (over 1.5 Å) / 2 Co / 5 F + 4 Si / 10 Si + 5 Co (over 1.6 Å), with 1.6, 0.9 and 2.4 Å between their mean heights. The plane there that the fewest bonds between the leads' atoms cross has 78% as many as in the lower crystal, counting a bond as fading from 2.37 to 2.65 Å. Other forms, in r²SCAN: 4.06 (0.06 J/m² higher) and 3.75 (0.07 J/m² higher).", "r²SCAN": 5.94, "PBEsol": 5.47, "LAK": 6.31}, {"member": "about 12 F atoms per nm²", "note": "It has 11.4 per nm². From the bottom up, the repeat's layers of atoms around the F are 5 Si / 5 Co / 5 Si / 2 F / 1 F / 4 F + 1 Si (over 0.7 Å) / 1 Si / 1 Co / 5 Si / 5 Co / 5 Si, with 0.7, 0.7, 1.6, 1.1, 1.2, 1.1, 1.0, 0.7, 0.7 and 0.8 Å between their mean heights. One plane there is crossed by no bond of under 2.65 Å between the leads' atoms. In r²SCAN, PBEsol and LAK: under 1% of the channels pass, so this is tunnelling, for which the method gives only trends and orders of magnitude. Other forms, in r²SCAN: 330 (0.02 J/m² higher) and 139 (0.04 J/m² higher).", "r²SCAN": 227.0, "PBEsol": 167.0, "LAK": 263.0}], "agreement": {"margin": 0.02, "all methods": {"on_each_member's_sign": {"agree": 3, "disagree": 0}, "on_each_pair's_order": {"agree": 3, "disagree": 0}}, "PBEsol against r²SCAN": {"on_each_member's_sign": {"agree": 3, "disagree": 0}, "on_each_pair's_order": {"agree": 3, "disagree": 0}, "mean_difference": -20.2, "mean_absolute_difference_as_percent_of_the_mean_size": 25.8, "mean_absolute_difference_in_changes_between_members_as_percent_of_their_mean_size": 26.6}, "LAK against r²SCAN": {"on_each_member's_sign": {"agree": 3, "disagree": 0}, "on_each_pair's_order": {"agree": 3, "disagree": 0}, "mean_difference": 12.1, "mean_absolute_difference_as_percent_of_the_mean_size": 15.5, "mean_absolute_difference_in_changes_between_members_as_percent_of_their_mean_size": 15.9}}}, {"quantity": "the least work of separation that was found, with the foreign atoms free to take either face, in J/m²", "methods_and_checks": ["Plane-wave DFT, at 0 K, with the other methods as single points. A join with foreign atoms is in the lowest form that was found with the conductors' faces free to rearrange, and not as a process would leave it. Leads of one conductor are aligned or twinned, so their clean join has no ordinary grain boundary and little or no resistance, whereas two conductors' has its own. Its values can differ twofold between nearly tied forms, or between repeats. The work of separation is the least that was found for a cut at the join, with the foreign atoms free to take any place on either face, so a fast crack may need more. The leads' atoms only relax after each such move, though that can rebuild a face. None comes from or goes to the bulk on parting, so the faces keep any vacancies of the join. Works of adhesion missed our lab check, on 12 similar pairs, nearly all with Cu. Clean cells at 0 K differed from the measurements, most of which were made hot, by 99% of their size on average (10 too high)."], "members": [{"member": "about 3 F atoms per nm²", "note": "It has 3.3 per nm². From the bottom up, the repeat's layers of atoms around the F are 5 Si / 5 Co + 5 Si (over 0.8 Å) / 1 Co / 5 Si / 4 Co + 2 F / 5 Si / 5 Co + 5 Si (over 0.8 Å) / 5 Si, with 1.2, 1.2, 0.7, 0.9, 0.9, 1.9 and 1.2 Å between their mean heights. The plane there that the fewest bonds between the leads' atoms cross has 118% as many as in the lower crystal, counting a bond as fading from 2.37 to 2.65 Å.", "r²SCAN": 2.19, "PBEsol": 2.28}, {"member": "about 7.5 F atoms per nm²", "note": "It has 8.2 per nm². From the bottom up, the repeat's layers of atoms around the F are 10 Si + 5 Co (over 1.5 Å) / 2 Co / 5 F + 4 Si / 10 Si + 5 Co (over 1.6 Å), with 1.6, 0.9 and 2.4 Å between their mean heights. The plane there that the fewest bonds between the leads' atoms cross has 78% as many as in the lower crystal, counting a bond as fading from 2.37 to 2.65 Å.", "r²SCAN": 0.88, "PBEsol": 1.04, "RPBE": 0.24}, {"member": "about 12 F atoms per nm²", "note": "It has 11.4 per nm². From the bottom up, the repeat's layers of atoms around the F are 5 Si / 5 Co / 5 Si / 2 F / 1 F / 4 F + 1 Si (over 0.7 Å) / 1 Si / 1 Co / 5 Si / 5 Co / 5 Si, with 0.7, 0.7, 1.6, 1.1, 1.2, 1.1, 1.0, 0.7, 0.7 and 0.8 Å between their mean heights. One plane there is crossed by no bond of under 2.65 Å between the leads' atoms. A small or negative work, as in r²SCAN, PBEsol and RPBE, is unsure, since these methods have no long-range dispersion and only r²SCAN relaxed the gap.", "r²SCAN": 0.06, "PBEsol": 0.04, "RPBE": 0.02}]}]}